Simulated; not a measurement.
{"fragment": "CHNH", "formula": "CH2N", "face": "RhAl(110)", "about": "Part of a network of reactions for the thermal atomic layer deposition of RhAl on itself. The slab was cut from the crystal at rev-vdW-DF2's lattice (a = 2.990 Å), and is 6.4 Å thick, with its lowest 50% of atoms held and Al and Rh outermost. In rev-vdW-DF2 it had the lowest surface energy of 8 endings of 5 low-index faces that aren't polar, each in its smallest cell, at chemical potentials midway between those of the film's equilibria with its two neighbouring solids. In rev-vdW-DF2's tests of this slab with Cl, CO and an adatom, a finer k-mesh than the energies' moved an energy of adsorption by up to 0.04 eV (2.3%), a wider cell (where the site was the same) by 0.009 eV (0.5%), and more held layers by 0.06 eV (3.7%), where the percentages are of those energies' mean size.", "method": "Plane-wave PAW DFT. rev-vdW-DF2 made the structures and vibrations, from starts that learned potentials proposed, and r²SCAN+rVV10, optB88-vdW and RPBE are single points on those structures. optB88-vdW is close kin to rev-vdW-DF2, so their agreement shows little, and RPBE has no dispersion, so it binds large fragments too weakly. A star marks what is adsorbed. Each fragment is alone in its cell on a clean face, where a film that grows is crowded and rough. Energies are electronic, with no zero-point energy unless they say so. The slab is Al32Rh32, with its lowest 32 atoms held, in a cell of 1.01 nm² by 22.5 Å, with a dipole correction. Its k-mesh is 2×2 shifted for structures and 3×3 for energies, which are extrapolated from a Gaussian smearing of 0.2 eV. Each energy had a search for lower electronic states. rev-vdW-DF2's also tested for a magnet, and the other methods have spin only where it found one. Free molecules and solids were relaxed in rev-vdW-DF2 too, in cells and meshes of their own, and each method has one cutoff for them and the slab. Atoms count as bonded within 1.22 times the sum of their covalent radii plus 0.1 Å, and hollows of different stacking aren't told apart. Wavenumbers are with the slab held still, so by the reduced mass the stretch of a bond to one of its atoms is too low, by up to about half where that atom is much the lighter.", "search": "The learned potential PET-MAD relaxed 40 starts, which were made by docking it at random sites. It then tried 16 changes to the lowest. Another learned potential relaxed 96 more starts. DFT relaxed 5 of the proposed structures.", "known_errors": ["Against 9 binding energies of H, O and small molecules on Ru, Rh and Ir, derived from measurements, the mean absolute error was 0.33 eV (29% of the mean size) in rev-vdW-DF2, 0.49 (43%) in r²SCAN+rVV10, 0.33 (29%) in optB88-vdW and 0.29 (25%) in RPBE. In rev-vdW-DF2, all of them were too strong. RPBE's error is mostly that of NH₃ and two alkanes, which it binds too weakly or not at all. In rev-vdW-DF2, 7 differences between them of over 0.2 eV (0.61 on average) were 25% off, and 100% had the right sign. So rev-vdW-DF2 missed our pass mark (0.2 eV and 25%, with differences under 50% off and 85% right in sign). Trends between faces are barely tested. No measured case had a halogen, a precursor or a large ligand, or was on Mo or a compound.", "A random 75 early fragments were searched again, about three times as hard and from another seed. In rev-vdW-DF2 that found a state over 0.1 eV lower (3% of a mean formation energy) in 6 of them, by at most 0.8 eV. The larger ones among them had had about 50 to 65 starts on PET-MAD, where later ones have 112."], "formation_energy_eV": {"reaction": "CH4(g) + NH3(g) → CHNH* + 2.5 H2(g)", "rev-vdW-DF2": 1.26, "r²SCAN+rVV10": 1.38, "optB88-vdW": 1.28, "RPBE": 2.06, "range": "0.80 eV, 54% of their mean size (0.12 eV without RPBE)", "signs": "agree"}, "in_rev-vdW-DF2": {"bonded": "C to 2 Rh; N to 1 Al and 1 Rh", "bonds_to_the_slab_Å": {"C1–Rh(s)": [2.03, 2.31], "N3–Al(s)": [1.95], "N3–Rh(s)": [2.27]}, "own_bonds_Å": {"C1–H2": 1.1, "C1–N3": 1.36, "N3–H4": 1.03}, "bader_charge_e": -0.71, "bader_charges_e": {"C1": 0.21, "H2": 0.04, "N3": -1.34, "H4": 0.38}, "work_function_eV": {"clean": 5.05, "with_it": 4.49}, "d_band_centre_of_the_bonded_atoms_when_clean_eV": -1.61, "largest_move_of_a_slab_atom_Å": 0.19, "wavenumbers_cm-1": "184 245 305 428 518 690 874 1109 1221 1304 2952 3324", "poses_and_their_eV_above_it_on_the_structures_mesh": [["C to 2 Rh; N to 1 Al and 1 Rh", 0.0], ["C to 1 Rh; N to 1 Al", 0.08], ["C to 1 Al and 1 Rh; N to 1 Al and 1 Rh", 0.21], ["C to 1 Rh; N to 1 Rh", 0.24]], "structure_Å": "C1 0.00 0.00 1.53; H2 -0.58 0.35 2.39; N3 0.47 -1.27 1.61; H4 0.24 -1.83 2.44; Rh(s) -1.06 -1.30 -0.07; Rh(s) 0.59 1.04 -0.11; Al(s) 1.68 -1.54 0.10"}, "run_times": ["a search for a fragment's poses with the learned potential PET-MAD (68 atoms): 122 s on 16 vCPUs (AMD EPYC).", "relaxations with a learned potential, and not DFT (68 atoms): 11 s on one shared H100.", "rev-vdW-DF2 relaxation of a slab, 6 runs (64 to 68 atoms): 21 to 77 s each on 16 vCPUs (AMD EPYC).", "rev-vdW-DF2 single point on a slab, with a search for lower electronic states, 4 runs (64 to 68 atoms): 12 to 226 s each on 16 vCPUs (AMD EPYC, Intel Xeon).", "r²SCAN+rVV10 single point on a slab, with a search for lower electronic states, 2 runs (64 to 68 atoms): 55 to 98 s each on 16 vCPUs (AMD EPYC).", "optB88-vdW single point on a slab, with a search for lower electronic states, 2 runs (64 to 68 atoms): 19 to 113 s each on 16 vCPUs (AMD EPYC, Intel Xeon).", "RPBE single point on a slab, with a search for lower electronic states, 2 runs (64 to 68 atoms): 16 to 22 s each on 16 vCPUs (AMD EPYC).", "rev-vdW-DF2 force constants of an adsorbate by finite differences in the DFT code (68 atoms): 918 s on 16 vCPUs (Intel Xeon)."]}